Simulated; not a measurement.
{"formula": "GdOs2Si2", "space_group": "I4/mmm", "property": "optical response and colour of a metal", "method": {"name": "r²SCAN", "program": "dft", "known_error": "In our tests on 21 metals, its reflectance near 633 nm missed the measured one by 4 percentage points in the median, but by 19 to 28 in copper, TiN and AuAl₂, and in an earlier test by 38 in VN."}, "notes": ["The spectrum is that of independent particles, without local fields or spin–orbit coupling. The free electrons' damping isn't calculated, but taken as 0.1 eV. The transitions between bands are smeared by 0.1 eV, and their lifetimes, which would smooth peaks and dips, are left out.", "A reflectance is a flat surface's at normal incidence, and the colour is that of its mirror reflection in daylight. They and ε are means over polarisations. The film is free-standing and has that mean ε, and the sunlight is AM1.5G. The sphere is far smaller than the wavelength, and a value for a range is a mean over photon energy.", "These are the figures of the magnetic order that is given, and can change much with that order. The plasma energy and colour can be far off if the moments are false. r²SCAN misplaces the f levels of Gd, so the transitions from or to them are unreliable.", "The lowest plasmon is taken as the first energy at which ε₁ rises through zero with an ε₂ under 2, or under 5 if that zero is sharp. The strongest peak of energy loss can lie far higher. Over 8 eV ε₁ often grazes zero, so the plasmon can be many eV wide, and another zero could have counted. Its energy hasn't been tested against measurement.", "The remaining notes are on the crystal's structure and ground state.", "A non-collinear magnetic order, of which none was calculated, may be lower.", "r²SCAN can choose the wrong magnetic order in a metal."], "caution": "The crystal's structure or ground state is in some doubt; see the notes after the results.", "structure": {"cell": {"a": 4.174, "c": 9.679}, "sites": [["Gd", "2a", 0, 0, 0], ["Os", "4d", 0, 0.5, 0.25], ["Si", "4e", 0, 0, 0.3694]], "relaxed_in": "r²SCAN", "starting_structure": "a calculated one from the Materials Project"}, "values": {"unscreened_plasma_energy_of_free_electrons_eV": 4.74, "least_unscreened_plasma_energy_over_polarisations_eV": 4.27, "polarisation_of_plasmon_and_onset": "along c", "lowest_plasmon_eV": 20.5, "interband_onset_eV": null, "reflectance_percent": {"450 nm": 39, "550 nm": 38, "633 nm": 38, "650 nm": 39}, "permittivity_at_633_nm": {"ε1": 3.1, "ε2": 9.5}, "interband_ε2": {"0.5 eV": 33, "0.75 eV": 31, "1 eV": 21, "1.25 eV": 16, "1.5 eV": 12, "2 eV": 9.3, "3 eV": 10, "5 eV": 10}, "colour_CIELAB": {"L*": 68, "a*": -1, "b*": 0, "C*": 1}, "sunlight_absorbed_by_an_opaque_piece_percent": 49, "daylight_through_a_10_nm_film_percent": 39, "width_of_hyperbolic_range_eV": 0.0, "absorption_of_a_small_sphere_in_water_um2_per_um3": {"400 to 700 nm": 17, "700 to 1350 nm": 9.1}, "mean_interband_ε2_from_800_to_2500_nm": 22}, "ground_state": {"method": "r²SCAN", "program": "dft", "energy_above_hull_meV_per_atom": 0, "magnetic_order": "ferromagnetic", "kind_of_order_is_decided_in_this_method": false}, "notes_on_the_results": {"notes": ["The free electrons' plasma energy is 4.74 eV (4.3 across c and 5.6 along c). The plasmon is given for light polarised along c, where the crystal conducts best. That polarisation's ε₁ first rises through zero at 2.01 eV, but with an ε₂ of 9.6 that is too damped to count as a plasmon. The lowest zero that is sharp, or has little loss, is the plasmon at 20.50 eV.", "Up to 8 eV, the mean ε₂ of the transitions between bands has local peaks of 12 at 2.7 eV and 11 at 6.0 eV. For light polarised along c, the ε₂ of the transitions between bands is already over 1 at 0.3 eV, the lowest energy that is looked at, so no onset is given. A clear window, in which it stays under 1 just above the plasmon, is looked for only where the plasmon lies under 5 eV.", "At 633 nm, by axis, ε is 4.8 + 9.5i across c and −0.48 + 9.4i along c. Depending on the polarisation, it reflects 35% across c and 42% along c, a contrast of 7 points.", "The absorption of a small sphere of it in water has no strong, clear peak between 0.5 and 5 eV, but rises to 40 μm² per μm³ by 5 eV. The sphere's plasmon needs ε₁ near −3.5 and a small ε₂.", "From 1.59 eV to 2.00 eV, ε₁ is negative for one polarisation and positive for another, and that is the widest of several such stretches. But to count as hyperbolic it has to be larger in size than ε₂ in both, and no such range is 0.05 eV wide. Within that stretch it comes nearest at 1.78 eV, where ε is 2.7 + 11i across c and −2.4 + 9.6i along c.", "The remaining notes are on the crystal's structure and ground state.", "The magnetic order is undecided, since the lowest states are too close to rank with confidence."]}, "run_times": {"this_property": ["r²SCAN single point with independent-particle optics (5 atoms, 12×12×12 k-mesh, 48 empty bands, spin-polarised): 9.6 min on 4 vCPUs (AMD EPYC)."]}}